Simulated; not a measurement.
{"material": "amorphous Ge₃₈Sb₂₇Se₃₅", "family": "selector and phase-change alloys", "design": {"base": "Ge", "second": "Sb", "second_percent": 27, "third": "Se", "third_percent": 35, "fourth": null, "fourth_percent": 0}, "nominal_atomic_percent": {"Ge": 38.0, "Sb": 27.0, "Se": 35.0}, "method": "One cell of this glass, which learned potentials quenched from the melt and DFT then relaxed. One cell's values scatter about the glass's. The melts were cooled under a load, which was chosen to bring six trial glasses near their measured densities. So fast a quench leaves more disorder than a real glass has, and the composition may really crystallise or unmix. The cells were relaxed in r²SCAN+rVV10 at one k-point, without spin, first by VASP and then more tightly by our DFT code, which moved this cell's atoms by up to 0.08 Å. The density, the neighbours, the spectrum and HSE06's levels are our DFT code's, of the cells as it left them. The moduli, the formation energy and any dielectric constant are VASP's, of the cells as VASP had left them. A cell counts as relaxed if no force is over 0.15 eV/Å. A learned potential proposes how the ions follow a strain or a field, and directions in which it slides are pinned. That can leave one cell's modulus a fifth too high. The moduli are Voigt's averages, an upper bound. Neighbours are counted within 0.4 Å of the sum of their covalent radii but not across four-membered rings, and their means are over the atoms. The mean bond length averages each kind of bond's median. The formation energy is from the elements' crystals and molecules, whose runs had their own cutoff and k-meshes, with no correction. The electrons' responses are plain r²SCAN's. The spectrum is our DFT code's, of independent electrons on a 2×2×2 mesh, with the empty bands raised by HSE06's shift. Tauc's line is fitted where α is 100,000 to 400,000 per cm. The index is at 1550 nm, from that spectrum alone. The index leaves out the defects' absorption, below the Tauc gap or under 0.25 eV in r²SCAN. A nearly gapless cell's index can be a fifth from the others'. In plain r²SCAN this cell's gap is 0.32 eV at Γ, but it has none on the spectrum's mesh, so a gap at Γ overstates its band gap.", "check_against_measurements": {"summary": "Against measurements on chalcogenide films and glasses, this method's mean error, and its root-mean-square error in a change, were: density 3% low and 4% (32 cases, and 1 with no value); Young's modulus 14% low and 20% (32 cases); index 7% high and 11% (18 cases); dielectric constant κ 4% high and 24% (8 cases, and 2 with no value); Tauc gap 22% low and 29% (27 cases). Over amorphous materials of all sorts, they were 1% high and 2% for 50 bond lengths, and 1% high and 13% for 53 coordination numbers. Between like materials the Tauc gap did no better than predicting no change. There were too few cases to judge dielectric constant κ. No formation energy or thermal conductivity was compared. The check didn't have our DFT code's relaxation, spectra and levels, so the errors with those are untested.", "properties": {"density": {"bar": "met", "least_change_taken_as_resolved": "10%"}, "Young's modulus": {"bar": "missed, with an error in a change of 20%, against a bar of 13% and 44% for predicting no change", "least_change_taken_as_resolved": "22%"}, "refractive index": {"bar": "missed, with an error in a change of 11%, against a bar of 3.5% and 22% for predicting no change", "least_change_taken_as_resolved": "13%"}, "mean bond length": {"bar": "missed, with an error in a change of 2.7% among films, against a bar of 2% and 22% for predicting no change", "least_change_taken_as_resolved": "4%"}, "mean coordination number": {"bar": "missed, with an error in a change of 13% (15% among films), against a bar of 10% and 69% for predicting no change", "least_change_taken_as_resolved": "17%"}}, "failed": {"Tauc gap, between like materials": "an error in a change of 29%, against a bar of 9% and 24% for predicting no change"}}, "atoms_in_the_cell": {"Ge": 39, "Sb": 28, "Se": 36}, "density_g_per_cm3": 5.299, "youngs_modulus_gpa": null, "mean_coordination": 3.068, "mean_bond_length_angstrom": 2.59, "formation_energy_ev_per_atom": -0.025, "refractive_index": 4.459, "tauc_gap_ev": 0.498, "bulk_modulus_gpa": null, "shear_modulus_gpa": null, "hse06_gap_between_levels_at_gamma_ev": 0.433, "failures": ["It gave no response to a field. As VASP had left it, its gap in r²SCAN is under 0.25 eV, which is too narrow for a finite field."], "structure_from_the_learned_potential": {"cubic_cell_side_angstrom": 14.185, "positions_angstrom": {"Ge": [[1.151, 11.386, 13.138], [13.492, 8.79, 8.197], [11.635, 3.394, 6.672], [8.076, 7.176, 5.135], [9.776, 11.202, 1.063], [9.262, 12.65, 4.508], [3.329, 4.991, 0.725], [6.868, 1.363, 12.9], [8.28, 3.692, 7.469], [2.848, 12.577, 5.168], [4.531, 12.731, 12.378], [12.586, 13.471, 0.459], [7.373, 14.057, 5.475], [6.893, 8.133, 0.313], [2.247, 3.528, 9.257], [6.63, 10.359, 6.258], [12.593, 13.533, 5.88], [13.736, 4.781, 13.185], [0.522, 6.197, 2.597], [0.503, 13.713, 13.423], [0.35, 6.516, 11.389], [1.967, 0.278, 1.096], [13.662, 8.802, 10.655], [7.847, 11.56, 8.063], [8.066, 1.551, 8.901], [2.899, 6.512, 11.169], [6.923, 13.814, 7.87], [8.528, 5.03, 1.737], [9.928, 8.783, 9.907], [0.819, 10.857, 10.83], [0.355, 2.218, 6.188], [6.113, 8.663, 9.965], [4.465, 0.503, 1.584], [5.625, 8.414, 7.514], [3.503, 6.716, 4.616], [10.415, 6.271, 4.76], [4.13, 1.713, 10.032], [5.922, 6.75, 3.886], [2.821, 10.215, 9.438]], "Sb": [[6.007, 12.325, 1.843], [9.201, 6.197, 10.182], [6.645, 2.114, 4.21], [12.428, 5.469, 1.326], [10.374, 11.986, 7.376], [1.964, 12.209, 2.462], [5.536, 12.299, 4.712], [10.507, 3.99, 3.27], [10.953, 9.19, 7.478], [0.734, 10.91, 7.248], [2.864, 8.801, 2.983], [8.187, 4.527, 13.321], [0.283, 1.064, 11.304], [3.067, 7.564, 7.173], [14.029, 6.382, 7.149], [10.792, 12.626, 10.162], [4.263, 13.836, 8.205], [7.953, 10.526, 10.528], [0.56, 2.288, 2.167], [12.107, 1.826, 0.971], [12.247, 2.695, 12.307], [3.47, 10.981, 0.134], [11.232, 8.13, 0.946], [13.849, 4.739, 9.555], [13.653, 12.902, 9.635], [11.145, 5.905, 7.341], [11.595, 8.572, 3.822], [13.242, 11.524, 2.185]], "Se": [[4.131, 1.507, 3.751], [14.183, 8.039, 4.037], [13.312, 11.204, 5.293], [6.892, 13.206, 12.75], [3.737, 5.54, 9.048], [2.126, 4.883, 3.876], [11.536, 9.355, 11.588], [6.082, 3.435, 6.347], [8.808, 7.444, 1.891], [8.379, 9.531, 4.836], [9.65, 2.36, 5.835], [10.257, 5.92, 12.624], [10.177, 1.008, 9.891], [1.457, 3.516, 14.035], [10.72, 12.634, 13.425], [4.238, 5.234, 12.601], [0.45, 0.441, 4.662], [7.92, 10.233, 13.868], [6.195, 4.948, 2.38], [6.795, 6.663, 11.052], [5.585, 8.8, 2.583], [9.064, 2.056, 13.46], [13.238, 3.798, 4.927], [3.437, 0.648, 12.08], [4.605, 11.903, 9.986], [2.51, 2.815, 6.924], [8.469, 13.21, 2.093], [6.473, 2.436, 10.707], [13.86, 9.954, 0.186], [2.765, 10.039, 5.605], [1.913, 7.109, 0.822], [11.202, 13.973, 3.909], [5.504, 2.354, 0.387], [3.962, 8.818, 11.24], [7.428, 6.825, 7.422], [12.936, 1.812, 7.918]]}}, "structure_relaxed_by_dft": {"cubic_cell_side_angstrom": 14.173, "positions_angstrom": {"Ge": [[1.11, 11.249, 13.322], [13.521, 8.771, 8.212], [11.536, 3.418, 6.532], [8.05, 7.214, 5.05], [9.669, 11.321, 1.1], [9.409, 12.571, 4.299], [3.328, 4.787, 0.759], [6.898, 1.344, 12.769], [8.271, 3.619, 7.398], [2.885, 12.647, 5.319], [4.458, 12.734, 12.252], [12.617, 13.502, 0.398], [7.542, 13.977, 5.386], [6.794, 8.19, 0.253], [2.053, 3.557, 9.586], [6.612, 10.354, 6.216], [12.733, 13.483, 5.887], [13.628, 4.823, 13.141], [0.444, 5.746, 2.906], [0.597, 13.648, 13.408], [0.365, 6.506, 11.387], [2.004, 0.289, 1.086], [13.653, 8.764, 10.683], [7.898, 11.505, 8.022], [8.149, 1.538, 8.896], [2.935, 6.515, 11.283], [7.047, 13.787, 7.814], [8.457, 5.178, 1.586], [9.94, 8.738, 9.806], [0.789, 10.827, 10.983], [0.312, 2.272, 6.28], [6.122, 8.658, 9.96], [4.479, 0.499, 1.522], [5.627, 8.427, 7.506], [3.564, 6.611, 4.783], [10.354, 6.317, 4.599], [4.268, 1.812, 9.741], [5.911, 6.718, 3.892], [2.745, 10.147, 9.558]], "Sb": [[5.989, 12.317, 1.755], [9.229, 6.14, 10.075], [6.722, 2.094, 4.226], [12.366, 5.8, 1.211], [10.405, 12.037, 7.354], [1.76, 12.353, 2.66], [5.545, 12.324, 4.686], [10.533, 4.168, 2.946], [11.02, 9.249, 7.393], [0.876, 10.876, 7.317], [2.812, 8.594, 2.813], [8.141, 4.51, 13.216], [0.283, 1.045, 11.292], [3.033, 7.582, 7.26], [13.96, 6.356, 7.131], [10.696, 12.622, 10.191], [4.419, 13.764, 8.088], [8.017, 10.465, 10.493], [0.652, 2.369, 2.073], [12.164, 1.871, 0.955], [12.213, 2.672, 12.318], [3.235, 10.84, 0.653], [11.18, 8.462, 0.869], [13.739, 4.817, 9.54], [13.599, 12.86, 9.746], [11.065, 5.963, 7.156], [11.629, 8.62, 3.816], [13.037, 11.724, 2.329]], "Se": [[4.2, 1.485, 3.707], [14.134, 7.87, 4.112], [13.432, 11.13, 5.331], [6.928, 13.223, 12.507], [3.627, 5.564, 9.135], [2.444, 4.696, 4.203], [11.499, 9.261, 11.578], [6.004, 3.219, 6.437], [8.699, 7.561, 1.778], [8.338, 9.568, 4.753], [9.607, 2.262, 5.774], [10.237, 5.867, 12.519], [10.226, 1.018, 9.978], [1.404, 3.513, 13.856], [10.791, 12.55, 13.388], [4.348, 5.328, 12.73], [0.615, 0.515, 4.736], [7.792, 10.343, 13.903], [6.169, 4.946, 2.312], [6.808, 6.584, 10.909], [5.473, 8.746, 2.558], [9.021, 2.085, 13.55], [13.221, 3.759, 4.834], [3.449, 0.674, 11.713], [4.599, 11.797, 9.831], [2.376, 2.73, 7.266], [8.362, 13.441, 2.029], [6.592, 2.509, 10.641], [13.791, 9.888, 0.556], [2.794, 10.062, 5.701], [1.849, 6.842, 1.037], [11.349, 14.037, 3.9], [5.427, 2.309, 0.23], [4.01, 8.808, 11.338], [7.432, 6.848, 7.35], [12.769, 1.871, 7.895]]}}, "structure_as_vasp_had_left_it": {"cubic_cell_side_angstrom": 14.183, "positions_angstrom": {"Ge": [[1.094, 11.252, 13.35], [13.534, 8.772, 8.22], [11.551, 3.411, 6.538], [8.046, 7.21, 5.058], [9.664, 11.305, 1.067], [9.444, 12.559, 4.29], [3.327, 4.798, 0.777], [6.901, 1.35, 12.763], [8.287, 3.627, 7.376], [2.895, 12.663, 5.353], [4.451, 12.752, 12.244], [12.605, 13.519, 0.384], [7.564, 13.97, 5.366], [6.791, 8.173, 0.256], [2.05, 3.563, 9.62], [6.612, 10.359, 6.219], [12.763, 13.491, 5.916], [13.64, 4.833, 13.152], [0.433, 5.754, 2.908], [0.59, 13.659, 13.42], [0.372, 6.518, 11.404], [1.998, 0.287, 1.093], [13.664, 8.768, 10.695], [7.907, 11.517, 8.02], [8.15, 1.551, 8.887], [2.944, 6.534, 11.308], [7.056, 13.802, 7.799], [8.462, 5.184, 1.588], [9.947, 8.747, 9.813], [0.791, 10.833, 11.003], [0.33, 2.284, 6.297], [6.131, 8.679, 9.978], [4.482, 0.492, 1.507], [5.629, 8.433, 7.522], [3.563, 6.587, 4.807], [10.354, 6.316, 4.606], [4.278, 1.829, 9.712], [5.904, 6.707, 3.9], [2.745, 10.15, 9.569]], "Sb": [[5.985, 12.306, 1.726], [9.227, 6.146, 10.078], [6.766, 2.086, 4.188], [12.369, 5.805, 1.213], [10.419, 12.043, 7.341], [1.721, 12.377, 2.69], [5.549, 12.325, 4.669], [10.539, 4.163, 2.952], [11.029, 9.247, 7.392], [0.887, 10.88, 7.331], [2.797, 8.601, 2.854], [8.148, 4.512, 13.223], [0.289, 1.052, 11.295], [3.031, 7.574, 7.286], [13.976, 6.353, 7.134], [10.694, 12.642, 10.184], [4.42, 13.769, 8.07], [8.033, 10.491, 10.505], [0.641, 2.382, 2.056], [12.153, 1.886, 0.935], [12.215, 2.689, 12.302], [3.205, 10.837, 0.703], [11.218, 8.497, 0.865], [13.746, 4.825, 9.559], [13.611, 12.867, 9.755], [11.069, 5.961, 7.169], [11.63, 8.631, 3.832], [12.992, 11.781, 2.36]], "Se": [[4.231, 1.485, 3.694], [14.141, 7.872, 4.131], [13.454, 11.133, 5.336], [6.931, 13.239, 12.481], [3.641, 5.57, 9.168], [2.431, 4.678, 4.2], [11.506, 9.265, 11.59], [6.029, 3.22, 6.392], [8.706, 7.568, 1.777], [8.341, 9.565, 4.759], [9.63, 2.237, 5.777], [10.253, 5.863, 12.519], [10.233, 1.033, 9.968], [1.41, 3.514, 13.86], [10.79, 12.549, 13.373], [4.351, 5.341, 12.757], [0.653, 0.513, 4.773], [7.767, 10.339, 13.893], [6.171, 4.934, 2.314], [6.82, 6.615, 10.955], [5.461, 8.737, 2.569], [9.023, 2.082, 13.564], [13.233, 3.748, 4.834], [3.449, 0.684, 11.685], [4.602, 11.806, 9.822], [2.39, 2.769, 7.284], [8.375, 13.425, 2.014], [6.605, 2.528, 10.64], [13.79, 9.898, 0.608], [2.817, 10.06, 5.726], [1.844, 6.854, 1.046], [11.388, 14.051, 3.91], [5.414, 2.308, 0.207], [4.02, 8.829, 11.363], [7.433, 6.849, 7.366], [12.795, 1.876, 7.911]]}}, "notes_on_the_results": {"why_null": "Values of youngs_modulus_gpa, bulk_modulus_gpa and shear_modulus_gpa that aren't known to be sound are left out."}, "run_times": ["melt and quench on a learned NEP in LAMMPS, and an anneal on PET-MAD-S 1.6, 6 runs (97 to 103 atoms): 884 to 1,270 s each on 4 vCPUs (AMD EPYC).", "r²SCAN+rVV10 relaxation in our DFT code, 6 runs (97 to 103 atoms): 82 to 169 s each on 8 vCPUs (AMD EPYC).", "r²SCAN optical spectrum and HSE06 levels in our DFT code, 6 runs (97 to 103 atoms): 99 to 353 s each on 16 vCPUs (AMD EPYC, Intel Xeon)."]}